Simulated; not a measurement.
{"film": "amorphous InGaZnO₄ of low density (5.24 g/cm³)", "defect": "an oxygen vacancy", "method": "Plane-wave PAW DFT in VASP 6.6.1, with the potentials In_d, Ga_d_GW, Zn, O and H, at 450 eV, in a periodic amorphous cell of about 72 metal atoms, made self-consistent at the one k-point (¼, ¼, ¼). Each run begins with a rough one in PBEsol, which in a charged cell gives a BRMIX warning, as it starts from neutral atoms. Every run is a single point at a structure that r²SCAN relaxed in our DFT code, in a cell that a learned potential had quenched. A defect's structure is a minimum from a search about one site. It needn't be the lowest there, nor its charge the stable one. The cell has one defect for about 100 O, and a uniform background cancels any charge. Its O are matched to the perfect film's by the least movement, which also names any vacant site, and a distance from the defect is from the nearest of that site and its H. The O K edge is the absorption of X-rays by one O's 1s electron, in the dipole approximation, as the mean of three polarisations. The cell is made self-consistent, without spin, with a whole 1s electron or half of one taken from that O and from the cell, in the meta-GGA r²SCAN or LAK. With that density held, the empty levels are found at four special k-points. A line's energy is its level, plus the cost in total energy of the whole hole in the same functional, plus one constant for each method, which puts crystalline ZnO's highest peak at 537.6 eV, the median of seven published spectra, which span 1.1 eV. Lines are Gaussians, 1 eV wide at half height, and there are no vibrations or excitations of a second electron. Everything is for 528 to 548 eV. The edge is where the cross-section first reaches 0.25 Mb, the mean energy is weighted by it, and a peak is a maximum that stands out by 3% of the highest. An initial-state shift is the depth of r²SCAN's 1s level with no hole, less the mean in the perfect cell. For that, the levels of the half of the atoms that lie furthest from the defect are aligned with the perfect cell's. The O is the hydroxyl's, or at a vacancy the one within 4 Å whose level the vacancy changes most, up or down. It's compared with the O at the same site of the perfect film. A film's spectrum would be the mean over all its O. In, Ga and Zn count as bonded to O within 2.65, 2.35 and 2.5 Å, and to H within 2.45, 2.2 and 2.25, and H to O within 1.3. Sites with no such form, which can be most of them, give no value. Two sites that lead to one form count once, and a quantity is over those that have it in all its methods.", "film's_making": "The film is modelled by 8 cubic, periodic and stoichiometric cells of 168 atoms, with no surface and no hydrogen of their own. A learned potential cooled each from a melt, at 10 K/ps from 1,900 to 700 K, in a swollen box that it then released, which left it less dense, with wider voids. r²SCAN relaxed the cells to zero pressure, though a cube keeps a shear stress of about 1 GPa, and aged them: it put a vacancy (neutral, and +2) or a proton at each O, or a hydride beside each metal atom, relaxed, undid that and relaxed again, and kept any form that was over 0.04 eV lower with no O–O or metal–metal bond. A wider search can still find lower ones. A sputtered or ALD film isn't made so, and its structure may differ.", "known_errors": "At three sites in r²SCAN with a whole hole, a 3×3×3 mesh in place of the four k-points changed the cross-section by 1% on average, and moved the edge and peaks by at most 0.1 eV, though a faint peak can come or go. No larger cell was tried, and no second code has repeated a spectrum.", "lab_check": "Six measured peaks of crystalline β-Ga₂O₃, In₂O₃ and Mg(OH)₂ were compared with our nearest ones. On the scale that we had fixed beforehand, from the highest peaks of ZnO and MgO, r²SCAN's with a whole hole were 1.0 eV off on average, or 30% of the peaks' spacing, which misses our bar of 15%. That matched different peaks of MgO, so after seeing the spectra we set the scale here on ZnO alone. On it the miss is 0.5 eV (15%) with a whole hole in either functional, which is no fresh test. Half a hole does as well on the oxides, but gives no separate first peak in the hydroxide. The heights weren't checked, and we found no measured spectrum of a film like these or of a defect.", "summary_of": "O K edges", "density_g/cm³": 5.24, "cells": 8, "the change from the perfect film in the edge of the most changed O within 4 Å at charge +2, in eV": {"values": 35, "how_many_of_those_are_of_a_form_that": {"leaves a lasting rearrangement of the film": 20, "lies over another that a wider search found at its site": 4, "relaxes to another structure in HSE06": 2}, "mean": {"r²SCAN, whole hole": -0.27, "r²SCAN, half a hole": -0.3, "LAK, whole hole": -0.32}, "standard_deviation": {"r²SCAN, whole hole": 0.63, "r²SCAN, half a hole": 0.59, "LAK, whole hole": 0.65}, "least": {"r²SCAN, whole hole": -1.94, "r²SCAN, half a hole": -1.72, "LAK, whole hole": -2.09}, "most": {"r²SCAN, whole hole": 0.8, "r²SCAN, half a hole": 0.77, "LAK, whole hole": 0.74}, "mean_by_the_atom's_neighbours,_or_for_a_hydroxyl's_H_by_its_O's": {"GaZn2 (3 values)": {"r²SCAN, whole hole": -0.65, "r²SCAN, half a hole": -0.6, "LAK, whole hole": -0.73}, "In2Ga (3 values)": {"r²SCAN, whole hole": -0.15, "r²SCAN, half a hole": -0.17, "LAK, whole hole": -0.23}, "In2GaZn (3 values)": {"r²SCAN, whole hole": -0.16, "r²SCAN, half a hole": -0.31, "LAK, whole hole": -0.22}, "In2Zn (4 values)": {"r²SCAN, whole hole": -0.28, "r²SCAN, half a hole": -0.29, "LAK, whole hole": -0.25}, "In2Zn2 (3 values)": {"r²SCAN, whole hole": 0.29, "r²SCAN, half a hole": 0.18, "LAK, whole hole": 0.24}, "InGaZn (5 values)": {"r²SCAN, whole hole": 0.08, "r²SCAN, half a hole": 0.01, "LAK, whole hole": 0.05}}}, "the change from the perfect film in the edge of the most changed O within 4 Å at charge 0, in eV": {"values": 33, "how_many_of_those_are_of_a_form_that": {"lies over another that a wider search found at its site": 1, "leaves a lasting rearrangement of the film": 3, "relaxes to another structure in HSE06": 1}, "mean": {"r²SCAN, whole hole": -0.21, "r²SCAN, half a hole": -0.32, "LAK, whole hole": -0.23}, "standard_deviation": {"r²SCAN, whole hole": 0.37, "r²SCAN, half a hole": 0.36, "LAK, whole hole": 0.36}, "least": {"r²SCAN, whole hole": -0.71, "r²SCAN, half a hole": -0.86}, "most": {"r²SCAN, whole hole": 0.86, "r²SCAN, half a hole": 0.65, "LAK, whole hole": 0.64}, "mean_by_the_atom's_neighbours,_or_for_a_hydroxyl's_H_by_its_O's": {"GaZn2 (4 values)": {"r²SCAN, whole hole": -0.04, "r²SCAN, half a hole": -0.24, "LAK, whole hole": -0.06}, "GaZn3 (3 values)": {"r²SCAN, whole hole": -0.32, "r²SCAN, half a hole": -0.42, "LAK, whole hole": -0.3}, "InGa2 (5 values)": {"r²SCAN, whole hole": -0.09, "r²SCAN, half a hole": -0.32, "LAK, whole hole": -0.17}, "InGaZn (8 values)": {"r²SCAN, whole hole": -0.28, "r²SCAN, half a hole": -0.32, "LAK, whole hole": -0.3}}}, "the change from the perfect film in the mean energy of the most changed O within 4 Å at charge +2, in eV": {"values": 35, "how_many_of_those_are_of_a_form_that": {"leaves a lasting rearrangement of the film": 20, "lies over another that a wider search found at its site": 4, "relaxes to another structure in HSE06": 2}, "mean": {"r²SCAN, whole hole": -0.12, "r²SCAN, half a hole": -0.2, "LAK, whole hole": -0.15}, "standard_deviation": {"r²SCAN, whole hole": 0.26, "r²SCAN, half a hole": 0.29, "LAK, whole hole": 0.25}, "least": {"r²SCAN, whole hole": -0.65, "r²SCAN, half a hole": -0.91, "LAK, whole hole": -0.57}, "most": {"r²SCAN, whole hole": 0.41, "r²SCAN, half a hole": 0.38, "LAK, whole hole": 0.41}, "mean_by_the_atom's_neighbours,_or_for_a_hydroxyl's_H_by_its_O's": {"GaZn2 (3 values)": {"r²SCAN, whole hole": -0.1, "r²SCAN, half a hole": -0.15, "LAK, whole hole": -0.15}, "In2Ga (3 values)": {"r²SCAN, whole hole": -0.13, "r²SCAN, half a hole": -0.17, "LAK, whole hole": -0.17}, "In2GaZn (3 values)": {"r²SCAN, whole hole": -0.27, "r²SCAN, half a hole": -0.35, "LAK, whole hole": -0.27}, "In2Zn (4 values)": {"r²SCAN, whole hole": -0.17, "r²SCAN, half a hole": -0.28, "LAK, whole hole": -0.17}, "In2Zn2 (3 values)": {"r²SCAN, whole hole": -0.14, "r²SCAN, half a hole": -0.16, "LAK, whole hole": -0.16}, "InGaZn (5 values)": {"r²SCAN, whole hole": -0.17, "r²SCAN, half a hole": -0.23, "LAK, whole hole": -0.19}}}, "the change from the perfect film in the mean energy of the most changed O within 4 Å at charge 0, in eV": {"values": 33, "how_many_of_those_are_of_a_form_that": {"lies over another that a wider search found at its site": 1, "leaves a lasting rearrangement of the film": 3, "relaxes to another structure in HSE06": 1}, "mean": {"r²SCAN, whole hole": 0.06, "r²SCAN, half a hole": -0.02, "LAK, whole hole": 0.05}, "standard_deviation": {"r²SCAN, whole hole": 0.2, "r²SCAN, half a hole": 0.25, "LAK, whole hole": 0.2}, "least": {"r²SCAN, whole hole": -0.27, "r²SCAN, half a hole": -0.4, "LAK, whole hole": -0.27}, "most": {"r²SCAN, whole hole": 0.5, "r²SCAN, half a hole": 0.61, "LAK, whole hole": 0.52}, "mean_by_the_atom's_neighbours,_or_for_a_hydroxyl's_H_by_its_O's": {"GaZn2 (4 values)": {"r²SCAN, whole hole": 0.09, "r²SCAN, half a hole": 0.02, "LAK, whole hole": 0.08}, "GaZn3 (3 values)": {"r²SCAN, whole hole": 0.03, "r²SCAN, half a hole": -0.1, "LAK, whole hole": 0.03}, "InGa2 (5 values)": {"r²SCAN, whole hole": 0.19, "r²SCAN, half a hole": 0.16, "LAK, whole hole": 0.2}, "InGaZn (8 values)": {"r²SCAN, whole hole": 0.02, "r²SCAN, half a hole": -0.07, "LAK, whole hole": 0.02}}}, "the edge of the most changed O within 4 Å at charge +2, in eV": {"values": 35, "how_many_of_those_are_of_a_form_that": {"leaves a lasting rearrangement of the film": 20, "lies over another that a wider search found at its site": 4, "relaxes to another structure in HSE06": 2}, "mean": {"r²SCAN, whole hole": 531.64, "r²SCAN, half a hole": 531.61, "LAK, whole hole": 531.47}, "standard_deviation": {"r²SCAN, whole hole": 0.6, "r²SCAN, half a hole": 0.62, "LAK, whole hole": 0.61}, "least": {"r²SCAN, whole hole": 530.27, "r²SCAN, half a hole": 530.55, "LAK, whole hole": 529.96}, "most": {"r²SCAN, whole hole": 532.52, "r²SCAN, half a hole": 532.56, "LAK, whole hole": 532.33}, "mean_by_the_atom's_neighbours,_or_for_a_hydroxyl's_H_by_its_O's": {"GaZn2 (3 values)": {"r²SCAN, whole hole": 531.53, "r²SCAN, half a hole": 531.68, "LAK, whole hole": 531.25}, "In2Ga (3 values)": {"r²SCAN, whole hole": 531.57, "r²SCAN, half a hole": 531.51, "LAK, whole hole": 531.4}, "In2GaZn (3 values)": {"r²SCAN, whole hole": 531.44, "r²SCAN, half a hole": 531.26, "LAK, whole hole": 531.28}, "In2Zn (4 values)": {"r²SCAN, whole hole": 531.15, "r²SCAN, half a hole": 531.05, "LAK, whole hole": 531.05}, "In2Zn2 (3 values)": {"r²SCAN, whole hole": 531.57, "r²SCAN, half a hole": 531.36, "LAK, whole hole": 531.48}, "InGaZn (5 values)": {"r²SCAN, whole hole": 531.49, "r²SCAN, half a hole": 531.48, "LAK, whole hole": 531.32}}}, "the edge of the most changed O within 4 Å at charge 0, in eV": {"values": 33, "how_many_of_those_are_of_a_form_that": {"lies over another that a wider search found at its site": 1, "leaves a lasting rearrangement of the film": 3, "relaxes to another structure in HSE06": 1}, "mean": {"r²SCAN, whole hole": 531.81, "r²SCAN, half a hole": 531.72, "LAK, whole hole": 531.69}, "standard_deviation": {"r²SCAN, whole hole": 0.52, "r²SCAN, half a hole": 0.56, "LAK, whole hole": 0.51}, "least": {"r²SCAN, whole hole": 530.51, "r²SCAN, half a hole": 530.64, "LAK, whole hole": 530.4}, "most": {"r²SCAN, whole hole": 532.57, "r²SCAN, half a hole": 532.61, "LAK, whole hole": 532.35}, "mean_by_the_atom's_neighbours,_or_for_a_hydroxyl's_H_by_its_O's": {"GaZn2 (4 values)": {"r²SCAN, whole hole": 532.09, "r²SCAN, half a hole": 532.06, "LAK, whole hole": 531.88}, "GaZn3 (3 values)": {"r²SCAN, whole hole": 532.34, "r²SCAN, half a hole": 532.27, "LAK, whole hole": 532.17}, "InGa2 (5 values)": {"r²SCAN, whole hole": 531.99, "r²SCAN, half a hole": 531.83, "LAK, whole hole": 531.85}, "InGaZn (8 values)": {"r²SCAN, whole hole": 531.49, "r²SCAN, half a hole": 531.44, "LAK, whole hole": 531.4}}}, "the mean energy of the most changed O within 4 Å at charge +2, in eV": {"values": 35, "how_many_of_those_are_of_a_form_that": {"leaves a lasting rearrangement of the film": 20, "lies over another that a wider search found at its site": 4, "relaxes to another structure in HSE06": 2}, "mean": {"r²SCAN, whole hole": 538.49, "r²SCAN, half a hole": 538.75, "LAK, whole hole": 538.42}, "standard_deviation": {"r²SCAN, whole hole": 0.28, "r²SCAN, half a hole": 0.36, "LAK, whole hole": 0.28}, "least": {"r²SCAN, whole hole": 537.78, "r²SCAN, half a hole": 537.77, "LAK, whole hole": 537.71}, "most": {"r²SCAN, whole hole": 539.06, "r²SCAN, half a hole": 539.52, "LAK, whole hole": 538.99}, "mean_by_the_atom's_neighbours,_or_for_a_hydroxyl's_H_by_its_O's": {"GaZn2 (3 values)": {"r²SCAN, whole hole": 538.64, "r²SCAN, half a hole": 539.0, "LAK, whole hole": 538.51}, "In2Ga (3 values)": {"r²SCAN, whole hole": 538.31, "r²SCAN, half a hole": 538.55, "LAK, whole hole": 538.24}, "In2GaZn (3 values)": {"r²SCAN, whole hole": 538.37, "r²SCAN, half a hole": 538.52, "LAK, whole hole": 538.32}, "In2Zn (4 values)": {"r²SCAN, whole hole": 538.29, "r²SCAN, half a hole": 538.36, "LAK, whole hole": 538.21}, "In2Zn2 (3 values)": {"r²SCAN, whole hole": 538.37, "r²SCAN, half a hole": 538.53, "LAK, whole hole": 538.3}, "InGaZn (5 values)": {"r²SCAN, whole hole": 538.43, "r²SCAN, half a hole": 538.66, "LAK, whole hole": 538.33}}}, "the mean energy of the most changed O within 4 Å at charge 0, in eV": {"values": 33, "how_many_of_those_are_of_a_form_that": {"lies over another that a wider search found at its site": 1, "leaves a lasting rearrangement of the film": 3, "relaxes to another structure in HSE06": 1}, "mean": {"r²SCAN, whole hole": 538.56, "r²SCAN, half a hole": 538.82, "LAK, whole hole": 538.5}, "standard_deviation": {"r²SCAN, whole hole": 0.23, "r²SCAN, half a hole": 0.29, "LAK, whole hole": 0.24}, "least": {"r²SCAN, whole hole": 538.11, "r²SCAN, half a hole": 538.25, "LAK, whole hole": 538.03}, "most": {"r²SCAN, whole hole": 538.93, "r²SCAN, half a hole": 539.19, "LAK, whole hole": 538.87}, "mean_by_the_atom's_neighbours,_or_for_a_hydroxyl's_H_by_its_O's": {"GaZn2 (4 values)": {"r²SCAN, whole hole": 538.67, "r²SCAN, half a hole": 539.01, "LAK, whole hole": 538.56}, "GaZn3 (3 values)": {"r²SCAN, whole hole": 538.78, "r²SCAN, half a hole": 539.07, "LAK, whole hole": 538.71}, "InGa2 (5 values)": {"r²SCAN, whole hole": 538.61, "r²SCAN, half a hole": 538.92, "LAK, whole hole": 538.56}, "InGaZn (8 values)": {"r²SCAN, whole hole": 538.56, "r²SCAN, half a hole": 538.81, "LAK, whole hole": 538.5}}}}